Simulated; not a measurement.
{"formula": "MgZnSe2", "space_group": "R3m", "property": "quasiparticle band gap", "method": {"name": "G₀W₀ from r²SCAN, without phonons or spin–orbit coupling, but for the values that name the coupling", "program": "dft", "known_error": "In our tests on 44 semiconductors without heavy atoms, none an oxide, G₀W₀ from r²SCAN missed the measured band gap by 0.15 eV on average, and was more often too wide."}, "notes": ["For the gap with spin–orbit coupling, each band edge is moved as the coupling moves it in r²SCAN.", "Excitons absorb light below this gap: by some tens of meV in a covalent semiconductor, by up to several tenths of an eV in an oxide, and by 1 to 4 eV where molecular ions or separate groups, such as NO₂⁻ or VO₄³⁻, hold them.", "The DFT code gives the quasiparticle levels, and our own scripts extrapolate them in plane waves and k-points and interpolate them onto a denser mesh of k-points."], "caution": "The crystal's structure or ground state is in some doubt; see the notes after the results.", "structure": {"cell": {"a": 4.084, "c": 20.106}, "sites": [["Mg", "3a", 0, 0, 0], ["Zn", "3a", 0, 0, 0.5001], ["Se", "3a", 0, 0, 0.1279], ["Se", "3a", 0, 0, 0.6216]], "relaxed_in": "r²SCAN+rVV10", "starting_structure": "a calculated one from the Alexandria database"}, "values": {"band_gap_eV": 3.35, "gap_type": "direct", "valence_top_at": "Γ", "conduction_bottom_at": "Γ", "least_direct_gap_eV": 3.35, "numerical_error_eV": 0.07, "quasiparticle_weight_at_valence_top": 0.78, "quasiparticle_weight_at_conduction_bottom": 0.81, "gap_between_the_same_states_in_r²SCAN_eV": 2.27, "gap_between_the_same_states_with_bare_exchange_eV": 8.8, "band_gap_with_spin_orbit_eV": 3.24, "least_direct_gap_with_spin_orbit_eV": 3.24}, "ground_state": {"method": "r²SCAN+rVV10", "program": "dft", "energy_above_hull_meV_per_atom": 32, "band_gap_eV": 2.23, "magnetic_order": "none"}, "notes_on_the_results": {"notes": ["G₀W₀ starts from r²SCAN without rVV10, whose gap on this structure is 2.27 eV.", "On 64 k-points, with the screening and the empty bands cut off at 100 eV, G₀W₀'s gap is an unconverged 3.23 eV. Extrapolating the mesh, from 32 and 64 points, changes that by +0.06 eV. Extrapolating the basis, by runs with harder PAW files and cutoffs of up to 400 eV on a coarser mesh, and by a remainder that is fitted to higher cutoffs in small cells, changes it by +0.06 eV. The numerical error is about ±0.07 eV, mostly from the basis.", "The remaining notes are on the crystal's structure and ground state.", "Another structure of this formula, one from Alexandria in space group Pna2_1, lies 8 meV per atom below the crystal."]}, "run_times": {"this_property": ["G₀W₀@r²SCAN quasiparticle energies with their ground state, 6 runs (4 atoms): from 5 s (4 k-points, 247 bands, 100 eV screening cutoff) to 33 s (4 k-points, 1,790 bands, 400 eV screening cutoff) on 4 vCPUs (AMD EPYC), summing to 84 s.", "r²SCAN+rVV10 single point with band energies (4 atoms, 108 k-points, bands at 10 k-points): 6 s on 4 vCPUs (AMD EPYC).", "r²SCAN single point, 2 runs (4 atoms): 5 s (108 k-points) and 8 s (500 k-points) on 4 vCPUs (AMD EPYC).", "r²SCAN single point with band energies, 2 runs (4 atoms, 108 k-points): 4 s (bands at 3 k-points) and 6 s (bands at 68 k-points) on 4 vCPUs (AMD EPYC).", "r²SCAN+SOC single point with band energies (4 atoms, 108 k-points, with a search for the band edges over many further k-points): 7 s on 16 vCPUs (AMD EPYC).", "Together these used 9.4 vCPU-minutes."]}}